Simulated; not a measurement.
{"formula": "NaV2AsO8", "space_group": "C2/m", "property": "electric field gradients and quadrupole couplings", "method": {"name": "r²SCAN", "program": "dft", "known_error": "In our tests on 74 crystals, 83 quadrupole couplings of various elements lay typically 10% from the measured ones, and within 25% four times in five, though small ones can be far off."}, "notes": ["The gradients are for atoms at rest. Vzz is the tensor's principal value of largest size. A coupling is the size of eQVzz/h, for the isotope's tabulated quadrupole moment Q (Stone, IAEA, INDC(NDS)-0833, 2021). A site's number counts its element's sites in the structure's order.", "The remaining notes are on the crystal's structure and ground state.", "In a chromate or an alkali metal's vanadate, the gap in r²SCAN can be too wide, as four were by 15 to 23% in our tests."], "caution": "Some of these results are doubtful; see the notes after them.", "structure": {"cell": {"a": 8.372, "b": 5.484, "c": 6.744, "beta": 89.41}, "sites": [["Na", "2a", 0, 0, 0], ["V", "4i", 0.3628, 0, 0.2828], ["As", "2c", 0, 0, 0.5], ["O", "4i", 0.2156, 0, 0.4615], ["O", "4i", 0.2902, 0, 0.0644], ["O", "8j", 0.0205, 0.2304, 0.6929]], "relaxed_in": "r²SCAN", "starting_structure": "a calculated one from the Alexandria database"}, "values": {"sites": {"Na": {"Vzz_1e21_V_per_m2": -1.01, "asymmetry": 0.7, "isotope": "23Na", "quadrupole_coupling_size_MHz": 2.53, "highest_NQR_line_MHz": 1.36}, "V": {"Vzz_1e21_V_per_m2": 2.33, "asymmetry": 0.78, "isotope": "51V", "quadrupole_coupling_size_MHz": 2.93, "highest_NQR_line_MHz": 0.587}, "As": {"Vzz_1e21_V_per_m2": -1.74, "asymmetry": 0.86, "Vzz_axis": "along b", "isotope": "75As", "quadrupole_coupling_size_MHz": 13.0, "highest_NQR_line_MHz": 7.29}, "O1": {"Vzz_1e21_V_per_m2": 8.77, "asymmetry": 0.16, "isotope": "17O", "quadrupole_coupling_size_MHz": 5.43, "highest_NQR_line_MHz": 1.62}, "O2": {"Vzz_1e21_V_per_m2": 0.85, "asymmetry": 0.73, "isotope": "17O", "quadrupole_coupling_size_MHz": 0.524, "highest_NQR_line_MHz": 0.145}, "O3": {"Vzz_1e21_V_per_m2": 10.9, "asymmetry": 0.25, "isotope": "17O", "quadrupole_coupling_size_MHz": 6.73, "highest_NQR_line_MHz": 1.99}}}, "ground_state": {"method": "r²SCAN", "program": "dft", "energy_above_hull_meV_per_atom": 15, "magnetic_order": "none"}, "notes_on_the_results": {"notes": ["By Löwdin's projections, As's p orbital along the axis of Vzz holds 0.66 electrons, and the two across it 0.65 each on average. These counts move charge from anions to cations, so they compare only between sites with like neighbours, and to about 0.03 electron. In our tests an imbalance of under 0.2 electron followed the gradient poorly.", "Where the asymmetry is near 1, Vzz's sign and axis say little."]}, "run_times": {"this_property": ["r²SCAN single point with electric field gradients (12 atoms, 240 k-points): 23 s on 4 vCPUs (Intel Xeon).", "r²SCAN single point (12 atoms, 240 k-points): 39 s on 4 vCPUs (Intel Xeon).", "Together these used 4.1 vCPU-minutes."]}}